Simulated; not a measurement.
{"title": "Selective deposition: a molecule's loss from a full layer of AcOH [acetic acid] on methylated amorphous SiO₂ (a model of SiOCH), with 2.8 Si–CH₃ and 1.4 OH per nm², by HF [hydrogen fluoride]", "notation": "A star marks what is bound to the surface. Where an atom or a bond is called the face's, it may be the layer's.", "scope": "Only a few sorts of loss were searched, and “the by-product” is whatever leaves the layer. No other isomer of what leaves was searched.", "series": [{"series": "Selective deposition: a molecule's loss from a layer of AcOH [acetic acid] on each surface, by HF [hydrogen fluoride]", "what_changes": "the surface"}, {"series": "Selective deposition: a molecule's loss from a layer of each inhibitor on methylated amorphous SiO₂ (a model of SiOCH), with 2.8 Si–CH₃ and 1.4 OH per nm², by HF [hydrogen fluoride]", "what_changes": "the inhibitor"}, {"series": "Selective deposition: a molecule's loss from a layer of AcOH [acetic acid] on methylated amorphous SiO₂ (a model of SiOCH), with 2.8 Si–CH₃ and 1.4 OH per nm², by each co-reactant", "what_changes": "the co-reactant"}], "method": {"slab": "The slab was cut from a glass that the learned potential PET-MAD-S 1.6 quenched from the melt, and that r²SCAN+rVV10 relaxed to zero stress. Its lower part is held, and the cut bonds there are capped with H or OH. That potential chose which silanols to condense, and CH₃ then took the place of four of the six OH that were left. One OH lies in the open, and the other is sheltered, on a Si that also bears a CH₃. r²SCAN+rVV10 relaxed that, and found none of a learned potential's annealed forms lower. It carries a layer of C₂H₃O₂ from AcOH, held by O–Si bonds, in place of some of the face's OH (AcOH + OH* → C₂H₃O₂* + H₂O), with 1 in the cell, or 0.7 per nm². Learned potentials proposed that packing, and it's full by our own criterion. For each sort of loss up to three molecules were tried, from the half that the potential finds better held (or the nearest pairs, for a disulfide), and the easiest is given. A weaker one may go sooner, and the last ones later. For this record DFT relaxed all but the 34 held atoms of the slab's 114 (Si₂₉C₆H₂₂O₅₇), in a periodic cell of 12.05 by 12.04 Å at 91° (1.45 nm²) that is 27.5 Å high.", "dft": "Plane-wave PAW DFT in our DFT code, with a cutoff of 570 eV (around which the plane waves fade out), the Γ point alone, Gaussian smearing of 0.01 eV and a dipole correction. Each gas is one molecule in a box, at the same cutoff. Structures were converged on r²SCAN+rVV10's own forces, to 0.03 eV/Å unless a doubt says otherwise, by our optimiser, in which a learned potential only chooses the next point. Each energy is then a single point with a search for lower electronic states, magnetic ones included. The values in HSE06-D3(BJ), optB88-vdW, rev-vdW-DF2 and ωB97M-V are such single points on r²SCAN+rVV10's structures, and not those methods' own minima or saddles. VASP 6.6.1 repeated r²SCAN+rVV10's single points, with its own PAW datasets and a cutoff of 600 eV.", "search_for_poses": "The bound state is the lowest unreacted one that the searches for reactions met, so only places near the reacting sites were tried.", "search_for_reactions": "The sorts of reaction were chosen by rule, from the molecule's groups and the face's sites. Each was searched with the potential PET-MAD (PET-MAD-S 1.6, learned from r²SCAN without spin), with D3(BJ) added, from many docked starts at a few sites of each kind, by climbing from half-made bonds and by driving them. DFT followed the likeliest paths of the likeliest sorts, going by their tops and by how firmly their products are held. A product is its own path's, and a lower one may lie at another site. A saddle has a negative curvature in DFT, and was followed down on both sides. No barrier was searched for between the gas, the bound state and a path's own start. A lower path, or another reaction altogether, may exist.", "warnings": "The optimiser's points go through the program's interface for dynamics, which can warn of a trajectory's energy whenever the search jumps to an unrelated structure. A real change of electronic state at a given structure shows against its single point, and is then listed as a doubt.", "states": "All of these are r²SCAN+rVV10's, unless a key names another method. An atom's number is its place in the cell, and a bonded neighbour is any atom within about 1.3 times the sum of the covalent radii, which at a saddle can be a mere contact. Energies count from the surface before the step, with any arriving gas far away. An imaginary wavenumber is from DFT's curvature along a direction that the optimiser's model gave, so its size is a lower limit. A slab's gap and edges are those of the whole thin slab at its k-points, surface states and underside included, so they aren't the material's own. Where a molecule has no bound empty level, its LUMO is a state of its box. The dipole is the whole cell's, and is positive where its positive end is on top. Lists of vibrations hold the other atoms still, and so can give a smaller imaginary one. Positions are those of the molecule and the atoms that hold it, with the vacuum along +z."}, "known_errors": ["This method's transition states missed our check against measurements: r²SCAN+rVV10 put 18 of 19, mostly of small molecules on silicon and metals, lower against the gas than experiments do, and was off by 0.38 eV on average (76% of their mean size, or 3.7 decades in a rate at 250 °C), and rev-vdW-DF2 by 0.30 eV (59%). A second check judged r²SCAN+rVV10's mean errors by pass marks that we fixed beforehand. Its measurements are mostly of small molecules, and its desorptions mostly of weakly bound ones, near 200 K. The 55 free-energy barriers to desorption from metals were 22% off, mostly too high, which passes, but is no better than guessing one value for all (rev-vdW-DF2 was 30% off, mostly too low, and misses). Without Au and Ag r²SCAN+rVV10's error is 32%, which would miss. The 31 on bare oxides and graphite were 18% off, which passes (rev-vdW-DF2 was 29% off, and misses). The 20 prefactors of desorption were 1.5 decades off, mostly too high, which only just passes, but is no better than guessing one value for all. The 16 free-energy barriers to a first reaction on metals were 26% off, mostly too low, which misses (rev-vdW-DF2 was 26% off, mostly too low, and misses). The 14 free-energy barriers to a layer's decomposition on metals were 51% off, mostly too high, which misses, and is no better than guessing one value for all (rev-vdW-DF2 was 50% off, and misses). The worst was four times too high, in a perfect layer that left its fragments no free site, and 3 more layers gave no value. The 10 chances that a precursor reacts at a collision were 4.2 decades off, too high in 8, which misses, and is no better than guessing one value for all (rev-vdW-DF2 was 4.0 decades off, too high in 8, and misses). About half of those references are our estimates from the dose that saturates a face, whereas the calculation is for its best site. The 12 chances that H₂ or CH₄ reacts at a collision with a metal were 1.6 decades off, too high in 12, which passes (rev-vdW-DF2 was 1.0 decades off, too high in 10, and passes). The 43 full layers' densities were 27% off, which misses. On metals the outcome was right for 42 of 43 molecules that react on heating, and 18 of 27 that leave whole, which misses. Another 5 of its slowest cases hadn't ended. No rate was checked for a precursor of Mo, Ru or Hf, on a native oxide, or for any precursor on a layer.", "Outside the rates, energies are electronic ones, extrapolated to no smearing, with no zero-point, thermal or entropy terms and no spin–orbit coupling. They hold for this slab and coverage, and the slab's size wasn't varied for this case.", "The layer is one small, perfect patch, and its neighbours' rearranging adds noise to every energy. A molecule beside a gap, a step or an earlier loss may go much sooner. One that has made further bonds to the face or to its neighbours, which this layer leaves out, may go much later.", "These are calculated steps on ideal slabs, and no forecast of whether or where a film grows, even where the methods agree. A rule that we built on such steps called 22 of 50 published cases of selective deposition rightly (44%), where always saying “no selectivity” gets 25.", "The SiOCH slab may not be in its lowest form. "], "doubts": ["This is one patch of 1.5 nm² of one glass, whose sites differ from each other and from other patches'. It has strained small rings, and hollows about 5 Å deep. Its methyls are all on top, where a real low-k film also has them inside, and often pores."], "binding": {"value": {"quantity": "adsorption energy, which is negative where it binds. With its sign turned it's the barrier to desorption, if none lies in the way of adsorption", "eV": {"r²SCAN+rVV10": -0.52, "HSE06-D3(BJ)": -0.5, "optB88-vdW": -0.54, "rev-vdW-DF2": -0.5, "ωB97M-V": -0.47, "r²SCAN+rVV10 in VASP": -0.52}, "agreement": "The slab's 5 methods with dispersion agree on the sign, and span 0.07 eV, or 13% of r²SCAN+rVV10's value."}, "held_by": "1 hydrogen bond between its H and the face's O", "shortest_distances_Å": {"its H to the face's O": 1.65}, "its_most_stretched_bond": "F–H, by 3%", "states": {"the surface alone": {"bonded_neighbours_Å": {"O111": "C109 1.21"}, "bader_charges_e": {"O111": -1.23}, "gap_eV": {"r²SCAN+rVV10": 5.8, "HSE06-D3(BJ)": 6.88}, "band_edges_from_the_vacuum_eV": {"r²SCAN+rVV10": {"highest_filled": -6.81, "lowest_empty": -1.01}, "HSE06-D3(BJ)": {"highest_filled": -7.73, "lowest_empty": -0.85}}, "dipole_e_Å": 0.18}, "the free molecule": {"bonded_neighbours_Å": {"F115": "H116 0.92", "H116": "F115 0.92"}, "bader_charges_e": {"F115": -0.72, "H116": 0.72}, "homo_lumo_gap_eV": {"r²SCAN+rVV10": 9.73, "HSE06-D3(BJ)": 10.74}}, "the bound molecule": {"bonded_neighbours_Å": {"O111": "C109 1.22", "F115": "H116 0.95", "H116": "F115 0.95"}, "bader_charges_e": {"O111": -1.24, "F115": -0.78, "H116": 0.73, "sum over the atoms from the gas": -0.04}, "gap_eV": {"r²SCAN+rVV10": 6.05, "HSE06-D3(BJ)": 7.36}, "dipole_e_Å": 0.09}}, "vibrations": {"method": "r²SCAN+rVV10, harmonic, with imaginary wavenumbers written as negative", "moving_atoms": "HFO", "zero_point_energy_less_the_reactants_eV": 0.07, "wavenumbers_per_cm": [3461, 1131, 819, 746, 465, 233, 155, 56, 31]}, "positions_Å": "C109 12.42 1.19 16.01; O111 13.16 1.18 15.04; F115 15.37 2.47 15.49; H116 14.62 1.94 15.24"}, "reactions": [{"sort": "the group's replacement by the co-reactant", "equation": "C₂H₃O₂* + HF → AcOH + F*", "reacting_bonds": {"where_the_path's_search_began": "at a Si atom bonded to four O, for the first molecule that was tried", "bonds_to_form": ["H116–O111", "F115–Si71"], "bonds_to_break": ["F115–H116", "O110–Si71"]}, "outcome": "One saddle was found on the path.", "doubts": ["Some of these results are doubtful; see the notes after them."], "values": [{"quantity": "barrier, from the bound molecule to the highest saddle", "eV": {"r²SCAN+rVV10": 0.29, "HSE06-D3(BJ)": 0.38, "optB88-vdW": 0.34, "rev-vdW-DF2": 0.31, "ωB97M-V": 0.37, "r²SCAN+rVV10 in VASP": 0.3}, "agreement": "The slab's 5 methods with dispersion span 0.09 eV, or 31% of r²SCAN+rVV10's value."}, {"quantity": "energy of the highest saddle, from the reactants apart", "eV": {"r²SCAN+rVV10": -0.23, "HSE06-D3(BJ)": -0.12, "optB88-vdW": -0.21, "rev-vdW-DF2": -0.19, "ωB97M-V": -0.09, "r²SCAN+rVV10 in VASP": -0.22}, "agreement": "The slab's 5 methods with dispersion agree on the sign, and span 0.14 eV, or 61% of r²SCAN+rVV10's value."}, {"quantity": "reaction energy with all the products on the surface, from the reactants apart", "eV": {"r²SCAN+rVV10": -0.94, "HSE06-D3(BJ)": -0.87, "optB88-vdW": -0.92, "rev-vdW-DF2": -0.84, "ωB97M-V": -0.88, "r²SCAN+rVV10 in VASP": -0.92}, "agreement": "The slab's 5 methods with dispersion agree on the sign, and span 0.10 eV, or 11% of r²SCAN+rVV10's value."}, {"quantity": "reaction energy with the by-product in the gas, from the reactants apart", "eV": {"r²SCAN+rVV10": -0.45, "HSE06-D3(BJ)": -0.41, "optB88-vdW": -0.37, "rev-vdW-DF2": -0.46, "ωB97M-V": -0.37, "r²SCAN+rVV10 in VASP": -0.43}, "agreement": "The slab's 5 methods with dispersion agree on the sign, and span 0.09 eV, or 20% of r²SCAN+rVV10's value."}, {"quantity": "desorption energy of the by-product, which includes the surface's relaxation afterwards, with no barrier searched for", "eV": {"r²SCAN+rVV10": 0.49, "HSE06-D3(BJ)": 0.46, "optB88-vdW": 0.55, "rev-vdW-DF2": 0.38, "ωB97M-V": 0.51, "r²SCAN+rVV10 in VASP": 0.5}, "agreement": "The slab's 5 methods with dispersion agree on the sign, and span 0.17 eV, or 35% of r²SCAN+rVV10's value."}], "notes": ["Where two minima follow each other on the path, the saddle between them wasn't located. They can differ in conformation or in bonding."], "states": [{"state": "the path's start", "is": "a minimum", "energy_eV": -0.37, "lengths_Å": {"H116–O111": 1.61, "F115–Si71": 3.2, "F115–H116": 0.95, "O110–Si71": 1.65}}, {"state": "the saddle", "is": "a saddle", "energy_eV": -0.23, "lengths_Å": {"H116–O111": 1.31, "F115–Si71": 2.11, "F115–H116": 1.05, "O110–Si71": 1.71}, "angles_deg": {"F115–H116–O111": 160, "H116–F115–Si71": 99, "O110–Si71–F115": 82}, "imaginary_wavenumber_per_cm": 142, "bonded_neighbours_Å": {"Si71": "O78 1.61, O65 1.64, O66 1.64, O110 1.71, F115 2.11", "O110": "C109 1.31, Si71 1.71", "O111": "C109 1.24", "F115": "H116 1.05, Si71 2.11", "H116": "F115 1.05"}, "bader_charges_e": {"Si71": 3.36, "O110": -1.4, "O111": -1.21, "F115": -0.79, "H116": 0.7}, "gap_eV": {"r²SCAN+rVV10": 5.68, "HSE06-D3(BJ)": 6.98}, "dipole_e_Å": 0.02}, {"state": "intermediate 1", "is": "a minimum", "energy_eV": -0.42, "lengths_Å": {"H116–O111": 1.01, "F115–Si71": 1.71, "F115–H116": 1.52, "O110–Si71": 1.87}}, {"state": "the path's end", "is": "a minimum", "energy_eV": -0.94, "lengths_Å": {"H116–O111": 0.97, "F115–Si71": 1.59, "F115–H116": 1.96, "O110–Si71": 3.18}, "bonded_neighbours_Å": {"Si71": "F115 1.59, O78 1.61, O65 1.61, O66 1.63", "O110": "C109 1.21", "O111": "H116 0.97, C109 1.34", "F115": "Si71 1.59", "H116": "O111 0.97"}, "bader_charges_e": {"Si71": 3.37, "O110": -1.25, "O111": -1.17, "F115": -0.87, "H116": 0.62}, "gap_eV": {"r²SCAN+rVV10": 5.46, "HSE06-D3(BJ)": 6.57}, "dipole_e_Å": -0.06}, {"state": "the surface after the step", "is": "a minimum", "lengths_Å": {"F115–Si71": 1.57}, "bonded_neighbours_Å": {"Si71": "F115 1.57, O78 1.60, O65 1.61, O66 1.63", "F115": "Si71 1.57"}, "bader_charges_e": {"Si71": 3.37, "F115": -0.86}, "gap_eV": {"r²SCAN+rVV10": 6.33, "HSE06-D3(BJ)": 7.37}, "band_edges_from_the_vacuum_eV": {"r²SCAN+rVV10": {"highest_filled": -7.85, "lowest_empty": -1.52}, "HSE06-D3(BJ)": {"highest_filled": -8.69, "lowest_empty": -1.32}}, "dipole_e_Å": -0.24}, {"state": "the leaving gas", "is": "a molecule of C₂H₄O₂", "lengths_Å": {"H116–O111": 0.97}, "bonded_neighbours_Å": {"O110": "C109 1.20", "O111": "H116 0.97, C109 1.36", "H116": "O111 0.97"}, "bader_charges_e": {"O110": -1.23, "O111": -1.15, "H116": 0.59}, "homo_lumo_gap_eV": {"r²SCAN+rVV10": 6.05, "HSE06-D3(BJ)": 7.23}}], "vibrations_at_its_top": {"method": "r²SCAN+rVV10, harmonic, with imaginary wavenumbers written as negative", "moving_atoms": "C2H4FO3Si", "zero_point_energy_less_the_reactants_eV": 0.06, "wavenumbers_per_cm": [3169, 3109, 3042, 2004, 1618, 1461, 1449, 1398, 1361, 1331, 1156, 1079, 1062, 1035, 955, 736, 725, 680, 600, 540, 492, 421, 351, 326, 292, 248, 194, 171, 93, 77, 67, 35, -103]}, "positions_Å": {"the saddle": "O65 10.69 1.73 13.42; O66 10.62 -0.83 13.89; Si71 10.31 0.63 14.58; O78 8.84 1.17 14.95; C108 13.84 0.95 16.41; C109 12.50 0.35 16.23; O110 11.65 1.09 15.55; O111 12.20 -0.76 16.69; H112 14.50 0.25 16.93; H113 13.74 1.87 16.98; H114 14.26 1.22 15.44; F115 9.92 -0.59 16.25; H116 10.90 -0.85 16.51", "the surface after the step": "O65 10.76 1.81 13.41; O66 10.59 -0.81 13.88; Si71 10.29 0.68 14.46; O78 8.77 1.00 14.84; F115 11.17 0.84 15.76"}, "notes_on_the_results": {"doubts": ["O110–Si71 parted between intermediate 1 and the path's end, where no saddle was located, so the saddles given are those of other parts of the step."]}}], "rates": {"about": "Rates are by transition-state theory, from each named method's energies on r²SCAN+rVV10's structures, with a value for each temperature. The spread is the range of the methods' logarithms. rev-vdW-DF2 and optB88-vdW are close kin, so their agreement shows little. Gases are ideal, with their translation, rigid rotation, symmetry number and spin. Calculated vibrations are r²SCAN+rVV10's harmonic ones, of the whole molecule and of the surface's light atoms that it engages. A small imaginary one counts as real, and any under 50 cm⁻¹ is raised to that. Every site is taken to cover 0.2 nm², to match the calculated one, to ignore its neighbours and to trap each molecule that strikes it while it's empty. Desorption follows from that by detailed balance. “At once” marks a constant over kT/h, about 10¹³ s⁻¹, where this theory fails and no spread is given. A reaction's rate is how fast an unreacted site is converted for good, if that were its only reaction. A layer's group that leaves as a molecule counts as lost only once it's in the gas. The rate includes the wait for a molecule, so it can't exceed the collisions, and methods that all reach that limit may still differ on the barrier. Tunnelling, other conformers and a weakly bound molecule's free gliding are left out, so the spread isn't the whole error. These are single steps on an ideal face, and not rates of growth.", "celsius": [150, 250, 350, 450], "gas_pressure_Pa": 10, "log10_collisions_with_a_site_per_second": [4.8, 4.7, 4.7, 4.6], "the_whole_molecule": {"vibrations": "calculated", "entropy_of_adsorption_J_per_mol_K_at_250_C_and_1_bar": -120, "desorption": {"log10_prefactor_per_second_at_250_C": 14.8, "arrhenius_activation_energy_eV_at_250_C": {"r²SCAN+rVV10": 0.44, "rev-vdW-DF2": 0.42, "optB88-vdW": 0.46, "HSE06-D3(BJ)": 0.42, "ωB97M-V": 0.38}, "log10_rate_constant_per_second": {"r²SCAN+rVV10": [9.5, 10.5, 11.2, 11.7], "rev-vdW-DF2": [9.8, 10.8, 11.4, 11.8], "optB88-vdW": [9.3, 10.3, 11.0, 11.5], "HSE06-D3(BJ)": [9.7, 10.7, 11.4, 11.8], "ωB97M-V": [10.2, 11.1, 11.7, 12.1], "spread": [0.9, 0.8, 0.7, 0.6]}}, "log10_share_of_sites_taken_if_it_did_not_react": {"r²SCAN+rVV10": [-4.8, -5.8, -6.5, -7.0], "rev-vdW-DF2": [-5.0, -6.1, -6.7, -7.2], "optB88-vdW": [-4.5, -5.6, -6.4, -6.9], "HSE06-D3(BJ)": [-5.0, -6.0, -6.7, -7.2], "ωB97M-V": [-5.4, -6.4, -7.0, -7.4], "spread": [0.9, 0.8, 0.6, 0.5]}}, "reactions": [{"equation": "C₂H₃O₂* + HF → AcOH + F*", "vibrations": "calculated", "over_its_transition_state_from_the_bound_molecule": {"log10_prefactor_per_second_at_250_C": 10.9, "arrhenius_activation_energy_eV_at_250_C": {"r²SCAN+rVV10": 0.24, "rev-vdW-DF2": 0.26, "optB88-vdW": 0.29, "HSE06-D3(BJ)": 0.33, "ωB97M-V": 0.33}, "log10_rate_constant_per_second": {"r²SCAN+rVV10": [8.0, 8.5, 8.9, 9.2], "rev-vdW-DF2": [7.8, 8.4, 8.8, 9.1], "optB88-vdW": [7.4, 8.1, 8.5, 8.8], "HSE06-D3(BJ)": [6.9, 7.7, 8.2, 8.5], "ωB97M-V": [7.0, 7.7, 8.2, 8.6], "spread": [1.1, 0.8, 0.7, 0.7]}}, "log10_reverse_rate_constant_per_second": {"r²SCAN+rVV10": [4.0, 5.5, 6.4, 7.1], "rev-vdW-DF2": [4.7, 6.0, 6.8, 7.5], "optB88-vdW": [3.9, 5.3, 6.3, 7.0], "HSE06-D3(BJ)": [3.5, 5.0, 6.1, 6.8], "ωB97M-V": [3.0, 4.6, 5.7, 6.5], "spread": [1.7, 1.4, 1.1, 1.0]}, "desorption_of_its_by_product": {"log10_prefactor_per_second_at_250_C": 16.3, "arrhenius_activation_energy_eV_at_250_C": {"r²SCAN+rVV10": 0.38, "optB88-vdW": 0.44, "HSE06-D3(BJ)": 0.35, "ωB97M-V": 0.4}, "log10_rate_constant_per_second": {"r²SCAN+rVV10": [11.8, 12.7, "at once", "at once"], "rev-vdW-DF2": ["at once", "at once", "at once", "at once"], "optB88-vdW": [11.1, 12.1, 12.8, "at once"], "HSE06-D3(BJ)": [12.2, 13.0, "at once", "at once"], "ωB97M-V": [11.6, 12.5, "at once", "at once"]}}, "log10_chance_that_a_colliding_molecule_reacts_before_it_leaves": {"r²SCAN+rVV10": [-1.5, -2.0, -2.3, -2.5], "rev-vdW-DF2": [-2.0, -2.4, -2.6, -2.8], "optB88-vdW": [-1.9, -2.3, -2.5, -2.7], "HSE06-D3(BJ)": [-2.8, -3.1, -3.2, -3.3], "ωB97M-V": [-3.2, -3.3, -3.4, -3.5], "spread": [1.7, 1.3, 1.1, 1.0]}, "log10_rate_per_site_per_second": {"r²SCAN+rVV10": [3.2, 2.7, 2.4, 2.2], "rev-vdW-DF2": [2.7, 2.3, 2.0, 1.9], "optB88-vdW": [2.9, 2.5, 2.2, 2.0], "HSE06-D3(BJ)": [1.9, 1.7, 1.5, 1.4], "ωB97M-V": [1.6, 1.4, 1.3, 1.2], "spread": [1.6, 1.3, 1.1, 1.0]}}]}, "run_times": ["r²SCAN+rVV10 relaxation in our DFT code, with the learned potential PET-MAD choosing the steps, 5 runs (108 to 116 atoms): 36 to 148 s each on 16 vCPUs (AMD EPYC, Intel Xeon).", "r²SCAN+rVV10 single point in our DFT code, with a search for lower electronic states, 9 runs (108 to 116 atoms): 48 to 131 s each on 16 vCPUs (AMD EPYC, Intel Xeon).", "r²SCAN+rVV10 relaxation of a molecule in our DFT code, with the learned potential PET-MAD choosing the steps, 2 runs (2 to 8 atoms): 30 to 44 s each on 8 vCPUs (AMD EPYC, Intel Xeon).", "r²SCAN+rVV10 single point of a molecule in our DFT code, with a search for lower electronic states, 2 runs (2 to 8 atoms): 26 to 41 s each on 8 vCPUs (AMD EPYC, Intel Xeon).", "search for the step's paths with the learned potential PET-MAD and D3(BJ) (116 atoms): 3,644 s on 32 vCPUs (AMD EPYC).", "r²SCAN+rVV10 search for saddles and their ends in our DFT code, with the learned potential PET-MAD choosing the steps (116 atoms): 334 s on 16 vCPUs (AMD EPYC).", "anneals by molecular dynamics, and relaxations with a learned potential, and not DFT (108 atoms): 11 s on one shared H100.", "rev-vdW-DF2 single point of a molecule in our DFT code, with a search for lower electronic states, 2 runs (2 to 8 atoms): 18 to 40 s each on 8 vCPUs (AMD EPYC).", "optB88-vdW single point of a molecule in our DFT code, with a search for lower electronic states, 2 runs (2 to 8 atoms): 21 to 40 s each on 8 vCPUs (AMD EPYC).", "HSE06-D3(BJ) single point of a molecule in our DFT code, with a search for lower electronic states, 2 runs (2 to 8 atoms): 21 to 45 s each on 8 vCPUs (AMD EPYC).", "ωB97M-V single point of a molecule in our DFT code, with a search for lower electronic states, 2 runs (2 to 8 atoms): 86 to 140 s each on 8 vCPUs (AMD EPYC, Intel Xeon).", "rev-vdW-DF2 single point in our DFT code, with a search for lower electronic states (114 atoms): 53 s on 16 vCPUs (AMD EPYC).", "optB88-vdW single point in our DFT code, with a search for lower electronic states (114 atoms): 81 s on 16 vCPUs (Intel Xeon).", "HSE06-D3(BJ) single point in our DFT code, with a search for lower electronic states (114 atoms): 219 s on 16 vCPUs (AMD EPYC).", "ωB97M-V single point in our DFT code, with a search for lower electronic states (114 atoms): 429 s on 16 vCPUs (AMD EPYC).", "rev-vdW-DF2 single points on 4 structures in our DFT code, with a search for lower electronic states (116 atoms): 219 s on 16 vCPUs (AMD EPYC).", "optB88-vdW single points on 4 structures in our DFT code, with a search for lower electronic states (116 atoms): 170 s on 16 vCPUs (AMD EPYC).", "HSE06-D3(BJ) single points on 4 structures in our DFT code, with a search for lower electronic states (116 atoms): 643 s on 16 vCPUs (AMD EPYC).", "ωB97M-V single points on 4 structures in our DFT code, with a search for lower electronic states (116 atoms): 2,146 s on 16 vCPUs (AMD EPYC).", "r²SCAN+rVV10 force constants by finite differences in our DFT code, 7 runs (108 to 116 atoms): 88 to 1,322 s each on 16 vCPUs (AMD EPYC, Intel Xeon).", "r²SCAN+rVV10 force constants by finite differences in our DFT code, 2 runs (2 to 8 atoms): 32 to 156 s each on 8 vCPUs (AMD EPYC)."]}